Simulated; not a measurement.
{"formula": "Sc5PdAu4", "space_group": "P4/mmm", "property": "electric field gradients and quadrupole couplings", "method": {"name": "r²SCAN", "program": "our DFT code", "known_error": "These runs use's own PAW data, which differ from the ground state's."}, "notes": ["The gradients are for atoms at rest. Vzz is the tensor's principal value of largest size. A coupling is the size of eQVzz/h, for the isotope's tabulated quadrupole moment Q (Stone, IAEA, INDC(NDS)-0833, 2021). A site's number counts its element's sites in the structure's order.", "Spin–orbit coupling is left out, which can move the gradients at and beside Au. In our tests it moved some heavy elements' by next to nothing, and Bi's in Bi₂Se₃ by over half."], "caution": "Some of these results are doubtful; see the notes after them.", "values": {"sites": {"Sc1": {"Vzz_1e21_V_per_m2": 0.2, "asymmetry": 0.0, "isotope": "45Sc", "quadrupole_coupling_size_MHz": 1.04, "highest_NQR_line_MHz": 0.222}, "Sc2": {"Vzz_1e21_V_per_m2": -0.11, "asymmetry": 0.0, "isotope": "45Sc", "quadrupole_coupling_size_MHz": 0.593, "highest_NQR_line_MHz": 0.127}, "Sc3": {"Vzz_1e21_V_per_m2": 0.1, "asymmetry": 0.0, "isotope": "45Sc", "quadrupole_coupling_size_MHz": 0.547, "highest_NQR_line_MHz": 0.117}, "Pd": {"Vzz_1e21_V_per_m2": -0.05, "asymmetry": 0.0, "isotope": "105Pd", "quadrupole_coupling_size_MHz": 0.821, "highest_NQR_line_MHz": 0.246}, "Au1": {"Vzz_1e21_V_per_m2": -0.97, "asymmetry": 0.0, "Vzz_axis": "along c", "isotope": "197Au", "quadrupole_coupling_size_MHz": 12.9, "highest_NQR_line_MHz": 6.44}, "Au2": {"Vzz_1e21_V_per_m2": -1.06, "asymmetry": 0.0, "Vzz_axis": "along c", "isotope": "197Au", "quadrupole_coupling_size_MHz": 14.0, "highest_NQR_line_MHz": 7.01}}}, "structure": {"cell": {"a": 3.369, "c": 16.814}, "sites": [["Sc", "1a", 0, 0, 0], ["Sc", "2g", 0, 0, 0.202], ["Sc", "2g", 0, 0, 0.4043], ["Pd", "1d", 0.5, 0.5, 0.5], ["Au", "2h", 0.5, 0.5, 0.1004], ["Au", "2h", 0.5, 0.5, 0.3039]], "relaxed_in": "r²SCAN", "starting_structure": "a calculated one from the Alexandria database"}, "ground_state": {"method": "r²SCAN", "program": "our DFT code", "energy_above_hull_meV_per_atom": 6, "magnetic_order": "none"}, "notes_on_the_results": {"notes": ["At Au2, a coarser mesh of k-points changes the gradient by 12%.", "By Löwdin's projections in our DFT code, Au1's d orbitals hold 9.60 electrons, and dxy + dx²−y² − (dxz + dyz)/2 − dz² is 0.00, with z along the axis of Vzz; Au2's d orbitals hold 9.60 electrons, and dxy + dx²−y² − (dxz + dyz)/2 − dz² is 0.00, with z along the axis of Vzz. These counts move charge from anions to cations, so they compare only between sites with like neighbours, and to about 0.03 electron. A positive imbalance makes Vzz more positive, but uneven p orbitals, which aren't counted, often outweigh it.", "The gradient at Pd is what is left of large parts that cancel. In our repeats of gradients over 0.3 × 10²¹ V/m² that passed our other checks, our DFT code's and VASP's sizes differed by over a quarter at 3 of 36 sites of Pd.", "The gradient at Au1 and Au2 is less sure than the known error says. Those of linear gold(I) were 11 to 38% too small, and those of square-planar gold(III) up to 1.9 mm/s off, most of all where the measured one is near zero.", "At Sc1, Sc2, Sc3 and Pd, a coarser mesh of k-points may change the gradient by up to a quarter, or by 0.04 × 10²¹ V/m² where it is small."]}, "run_times": {"this_property": ["Our DFT code, r²SCAN single point with electric field gradients (10 atoms, 2,166 k-points): 1.9 min on 4 vCPUs (Intel Xeon).", "Our DFT code, r²SCAN single point with electric field gradients on a coarser k-mesh as a check (10 atoms, 968 k-points): 45 s on 4 vCPUs (Intel Xeon).", "Our DFT code, r²SCAN single point (10 atoms, 484 k-points): 30 s on 4 vCPUs (AMD EPYC).", "Together these used 13 vCPU-minutes."]}}